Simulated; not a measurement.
{"formula": "Ta5Ga2Sn", "space_group": "Fmmm", "property": "Mössbauer parameters", "of": {"nucleus": "119Sn"}, "method": {"name": "r²SCAN", "program": "dft", "known_error": "In our tests its isomer shifts missed 27 measured ones by 0.12 mm/s on average, and its splittings were typically a quarter off, and too large for tin(II)."}, "notes": ["The parameters are for atoms at rest. Velocities are for the γ ray of 23.87 keV. The splitting has the sign of eQVzz, for the excited level's tabulated quadrupole moment Q of −132 mb (Stone, IAEA, INDC(NDS)-0833, 2021).", "The isomer shift is against CaSnO₃ or SnO₂, from the density at the nucleus by a straight line that is fitted to the measured shifts of 27 sites. How well it ranks similar crystals hasn't been tested.", "Spin–orbit coupling is left out, which can move the gradients at and beside Ta and Sn. In our tests it moved some heavy elements' by next to nothing, and Bi's in Bi₂Se₃ by over half.", "The remaining notes are on the crystal's structure and ground state.", "r²SCAN puts grey tin, the reference for Sn, about 0.1 eV per atom too far below white tin, the metal (against the real difference in Mehl et al., arXiv:2010.07168). So a metal's formation energy can be about 0.1 eV too high for each Sn atom, as our fit to measured intermetallics also finds, with a wide scatter. That changes its energy above the hull only where elemental Sn is a competing phase."], "values": {"sites": {"Sn": {"isomer_shift_mm_per_s": 1.45, "quadrupole_splitting_mm_per_s": -0.84, "Vzz_1e21_V_per_m2": 10.1, "asymmetry": 0.2, "Vzz_axis": "along a"}}}, "structure": {"cell": {"a": 5.15, "b": 14.565, "c": 14.807}, "sites": [["Ta", "8g", 0.2456, 0, 0], ["Ta", "16m", 0, 0.1057, 0.17], ["Ta", "16m", 0, 0.1822, 0.399], ["Ga", "8f", 0.25, 0.25, 0.25], ["Ga", "8h", 0, 0.165, 0], ["Sn", "8i", 0, 0, 0.3302]], "relaxed_in": "r²SCAN", "starting_structure": "a calculated one from the Materials Project"}, "ground_state": {"method": "r²SCAN", "program": "dft", "energy_above_hull_meV_per_atom": 16, "magnetic_order": "none"}, "notes_on_the_results": {"notes": ["By Löwdin's projections, Sn's valence shell holds 1.24 s and 3.06 p electrons, of which the p orbital along the axis of Vzz holds 0.97 electrons, and the two across it 1.04 each on average. These counts move charge from anions to cations, so they compare only between sites with like neighbours, and to about 0.03 electron. In our tests an imbalance of under 0.2 electron followed the gradient poorly. In a few test crystals an s electron was worth about +3.6 mm/s of shift, and a p electron −0.4."]}, "run_times": {"this_property": ["r²SCAN single point with electric field gradients, 2 runs (16 atoms): 15 s (648 k-points) and 24 s (320 k-points) on 16 vCPUs.", "r²SCAN single point (16 atoms, 320 k-points): 67 s on 16 vCPUs (Intel Xeon).", "Together these used 28 vCPU-minutes."]}}